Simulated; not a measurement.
{"formula": "Mn4Se2S3", "space_group": "C2/m", "property": "altermagnetism and spin splitting", "method": {"name": "r²SCAN", "program": "dft", "known_error": "Its classing of a given order agreed with a second analysis for all 137 antiferromagnets in our tests, so it is as sure as the calculated order and structure."}, "notes": ["The remaining notes are on the crystal's structure and ground state.", "Without a U, r²SCAN can turn an insulating sulfide or selenide with moments into a metal, as r²SCAN did GaV₄S₈ in our tests, though most such metals had no gap in HSE06 either.", "r²SCAN can give a metal moments that are too large, or that the real one lacks, and can choose the wrong order.", "r²SCAN's large moments on Mn made several metals' volumes over 5% too large in our tests."], "caution": "The crystal's structure or ground state is in some doubt; see the notes after the results.", "structure": {"cell": {"a": 12.07, "b": 3.57, "c": 8.985, "beta": 118.25}, "sites": [["Mn", "4i", 0.2015, 0, 0.2972], ["Mn", "4i", 0.3977, 0, 0.1013], ["Se", "4i", 0.399, 0, 0.6062], ["S", "2a", 0, 0, 0], ["S", "4i", 0.2108, 0, 0.8133]], "relaxed_in": "r²SCAN", "starting_structure": "a calculated one from the Alexandria database"}, "values": {"is_altermagnet": false, "largest_spin_moment_within_a_sphere_μB": 4.17}, "ground_state": {"method": "r²SCAN", "program": "dft", "energy_above_hull_meV_per_atom": 58, "magnetic_order": "antiferromagnetic"}, "notes_on_the_results": {"notes": ["In the calculated order, spins are opposed in all of the Mn1–Mn2 pairs at 3.56 Å and in all of the Mn1–Mn1 pairs at 3.57 Å. An element's sites are numbered as they come in the structure. The real crystal's pattern can be another.", "It isn't an altermagnet, since a translation takes one spin's atoms to the other's, which makes the two spins' bands the same at every k-point. None of the orders that were searched is one.", "The remaining notes are on the crystal's structure and ground state.", "In its magnetic order, a distortion strains the crystal by up to 0.6% and shifts atoms by up to 0.02 Å, which is averaged out in the structure that is given."]}}